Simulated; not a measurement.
{"formula": "Nb2VB4", "space_group": "Immm", "property": "plasma frequency and Fermi velocity", "method": {"name": "r²SCAN", "program": "The DFT code and BoltzTraP2 26.3.1", "known_error": "In our tests on 28 metals, its plasma frequencies missed the measured ones by 13% in the median and were mostly too high, most of all in the magnets Fe and FeSn, at 1.7 and 2.6 times the measured."}, "notes": ["BoltzTraP2 interpolated the bands from 484 irreducible k-points. The sums over the Fermi surface are at 300 K, without spin–orbit coupling. The plasma frequency is Drude's, unscreened. All electrons are taken to have one mean free path λ, which isn't calculated. Correlations that make electrons heavier are left out."], "structure": {"cell": {"a": 3.091, "b": 3.229, "c": 13.889}, "sites": [["Nb", "4i", 0, 0, 0.1834], ["V", "2b", 0, 0.5, 0.5], ["B", "4i", 0, 0, 0.3723], ["B", "4j", 0.5, 0, 0.4385]], "relaxed_in": "r²SCAN", "starting_structure": "a calculated one from the Open Quantum Materials Database"}, "values": {"plasma_frequency_eV": 5.04, "rms_fermi_velocity_1e5_m_per_s": 5.09, "resistivity_times_mean_free_path_1e-16_ohm_m2": 10.6, "lowest_plasma_frequency_eV": 4.72, "highest_plasma_frequency_eV": 5.46, "resistivity_times_mean_free_path_along_best_axis_1e-16_ohm_m2": 8.51, "resistivity_times_mean_free_path_along_worst_axis_1e-16_ohm_m2": 13.1}, "ground_state": {"method": "r²SCAN", "program": "dft", "energy_above_hull_meV_per_atom": 73, "magnetic_order": "none"}, "notes_on_the_results": {"notes": ["The plasma frequency is 5.46 eV along a, 4.93 along b and 4.72 along c, with a root mean square of 5.04. On their own k-mesh, these sums have 0.37 states per eV and atom at the Fermi level.", "The resistivity times λ is 8.51 × 10⁻¹⁶ Ω m² along a, 11.1 along b and 13.1 along c, with a harmonic mean of 10.6."]}, "run_times": {"this_property": ["r²SCAN single point with band energies, 2 runs (7 atoms, 675 k-points): 13 s (bands at 320 k-points) and 15 s (bands at 192 k-points) on 4 vCPUs.", "r²SCAN single point with band energies (7 atoms, 675 k-points, bands at 484 k-points): 6 s on 16 vCPUs (AMD EPYC).", "BoltzTraP2, band interpolation and Boltzmann transport, 2 runs (7 atoms, 5 bands): 5 s (192 irreducible k-points) and 8 s (484 irreducible k-points) on 4 vCPUs (AMD EPYC).", "Together these used 4.3 vCPU-minutes."]}}